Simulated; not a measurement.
{"formula": "V12Sn3Ge", "space_group": "Pmmm", "property": "Bader charges", "method": {"name": "r²SCAN, with Bader's analysis of the density", "program": "our DFT code", "known_error": "In our tests on over 100 crystals, our DFT code's and VASP's mean charges of an element differed by 0.01 e in the median, and by about 0.3 e at most, in perchlorates, where our DFT code's match a calculation with all the electrons."}, "notes": ["A Bader charge is not an oxidation state: in a salt it's usually smaller, and in an alloy it also counts how the atoms share the space.", "Our own script averages the atoms' charges, and gives any maximum of the density on a bond between two like atoms of a non-metal or metalloid to those atoms.", "Electrons between the atoms, as in an electride, count as an atom's unless the density has a maximum there.", "The values leave out spin–orbit coupling.", "The remaining notes are on the crystal's structure and ground state.", "r²SCAN can give a metal moments that are too large, or that the real one lacks, and can choose the wrong order."], "caution": "The crystal's structure or ground state is in some doubt; see the notes after the results.", "structure": {"cell": {"a": 4.913, "b": 4.919, "c": 9.853}, "sites": [["V", "2i", 0.2476, 0, 0], ["V", "2j", 0.2679, 0, 0.5], ["V", "2r", 0, 0.5, 0.1264], ["V", "2r", 0, 0.5, 0.3792], ["V", "4v", 0.5, 0.2553, 0.2642], ["Sn", "1f", 0.5, 0.5, 0], ["Sn", "2q", 0, 0, 0.2536], ["Ge", "1h", 0.5, 0.5, 0.5]], "relaxed_in": "r²SCAN", "starting_structure": "a calculated one from the Alexandria database"}, "values": {"mean_charges_e": {"V": 0.42, "Sn": -1.25, "Ge": -1.32}, "mean_basin_volumes_Å3": {"V": 12.7, "Sn": 22.4, "Ge": 18.7}}, "ground_state": {"method": "r²SCAN", "program": "our DFT code", "energy_above_hull_meV_per_atom": 33, "magnetic_order": "antiferromagnetic"}, "notes_on_the_results": {"notes": ["The remaining notes are on the crystal's structure and ground state.", "In its magnetic order, a distortion strains the crystal by up to 0.3% and shifts atoms by up to 0.08 Å, which is averaged out in the structure that is given."]}, "run_times": {"this_property": ["Our DFT code, r²SCAN single point with Bader charges (16 atoms, 384 k-points, spin-polarised): 4.2 min on 16 vCPUs (AMD EPYC)."]}}